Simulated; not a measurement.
{"formula": "Ba3ZnRu2O9", "space_group": "P-3m1", "property": "phonon spectrum", "method": {"name": "harmonic phonons by finite displacements in r²SCAN", "program": "The DFT code for the forces and phonopy 4.13 for the interpolation, with our own scripts for the force constants and sums", "known_error": "In our tests of r²SCAN on magnetic insulators, mostly with a U, the highest optical frequency at Γ, without any longitudinal shift, was typically 1% from the measured one and at worst 35% (17 crystals), and the entropy, which lacks the spins' part, up to 22% too low (4)."}, "notes": ["The force constants are from frozen waves at 4 distinct wavevectors, on a superlattice that is at least 11 Å across.", "The LO–TO splitting is from Born charges and ε∞ found by perturbation theory with PBEsol+U, on the crystal as relaxed in PBEsol+U, with a U of 3.5 eV on Ru, so the longitudinal modes and the highest frequency are less sure than the rest.", "The sums over the modes are given whether or not the crystal survives to each temperature, and leave out anharmonicity, thermal expansion and the spins' part.", "An instability between the calculated wavevectors could be missed, as could a weak one to a uniform strain.", "The Debye temperature is that of a Debye spectrum with the same mean frequency, and can lie far from the usual one, which rests on the sound waves.", "The dispersion's lines are in the reciprocal axes of the conventional cell, and run from Γ up to the wave that doubles the primitive cell. A point with * is interpolated, which is least sure for the lowest branches, and can make a real mode imaginary. At ζ = 0 the longitudinal modes have their shift for that direction.", "The remaining notes are on the crystal's structure and ground state.", "r²SCAN can choose the wrong magnetic order, or give one to a crystal that really has none."], "caution": "The crystal's structure or ground state is in some doubt; see the notes after the results.", "values": {"has_imaginary_modes": false, "highest_frequency_cm-1": 732, "optical_frequencies_at_gamma_cm-1": [109, 110, 110, 111, 113, 113, 142, 142, 143, 163, 163, 169, 170, 179, 179, 181, 181, 205, 252, 288, 288, 296, 296, 304, 333, 333, 350, 356, 356, 376, 376, 398, 405, 488, 488, 508, 508, 539, 579, 579, 695, 729], "frequencies_at_zone_boundary_cm-1": {"A": [61, 61, 74, 74, 105, 118, 125, 125, 125, 145, 146, 146, 151, 151, 156, 156, 156, 163, 195, 195, 227, 261, 294, 294, 300, 313, 313, 336, 336, 341, 341, 377, 380, 380, 415, 419, 451, 451, 533, 533, 580, 580, 663, 693, 732], "M": [87, 90, 91, 98, 98, 105, 106, 110, 114, 143, 151, 152, 167, 170, 175, 190, 197, 200, 220, 224, 249, 260, 266, 268, 306, 321, 327, 334, 346, 346, 360, 364, 369, 412, 416, 422, 442, 485, 501, 540, 577, 585, 678, 687, 706], "L": [95, 97, 100, 101, 101, 102, 110, 111, 132, 133, 146, 155, 174, 177, 179, 183, 185, 207, 222, 232, 234, 244, 254, 268, 318, 330, 332, 334, 335, 344, 352, 363, 364, 410, 415, 420, 457, 479, 512, 525, 579, 596, 656, 691, 709]}, "dispersion_cm-1": {"(ζ, 0, 0)": {"ζ = 0": [0, 0, 0, 109, 110, 110, 111, 113, 114, 142, 142, 143, 163, 169, 170, 177, 179, 179, 181, 205, 213, 252, 288, 288, 296, 296, 304, 333, 350, 356, 356, 376, 376, 398, 402, 405, 488, 508, 508, 539, 546, 579, 657, 695, 729], "ζ = 1/4*": [51, 54, 94, 101, 104, 106, 111, 113, 114, 142, 146, 152, 157, 168, 170, 188, 190, 195, 196, 211, 231, 255, 276, 277, 301, 308, 321, 331, 345, 354, 358, 372, 375, 404, 409, 413, 462, 490, 524, 526, 562, 580, 672, 690, 719], "ζ = 1/2": [87, 90, 91, 98, 98, 105, 106, 110, 114, 143, 151, 152, 167, 170, 175, 190, 197, 200, 220, 224, 249, 260, 266, 268, 306, 321, 327, 334, 346, 346, 360, 364, 369, 412, 416, 422, 442, 485, 501, 540, 577, 585, 678, 687, 706]}, "(ζ, ζ, 0)": {"ζ = 0": [0, 0, 0, 109, 110, 110, 111, 113, 114, 142, 142, 143, 163, 169, 170, 177, 179, 179, 181, 205, 213, 252, 288, 288, 296, 296, 304, 333, 350, 356, 356, 376, 376, 398, 402, 405, 488, 508, 508, 539, 546, 579, 657, 695, 729], "ζ = 1/3*": [92, 92, 94, 96, 96, 96, 112, 116, 116, 144, 145, 145, 186, 186, 189, 194, 194, 205, 217, 219, 219, 271, 271, 272, 306, 322, 322, 337, 351, 351, 354, 367, 367, 416, 416, 423, 463, 493, 493, 536, 536, 598, 682, 682, 712], "ζ = 1/2": [87, 90, 91, 98, 98, 105, 106, 110, 114, 143, 151, 152, 167, 170, 175, 190, 197, 200, 220, 224, 249, 260, 266, 268, 306, 321, 327, 334, 346, 346, 360, 364, 369, 412, 416, 422, 442, 485, 501, 540, 577, 585, 678, 687, 706]}, "(0, 0, ζ)": {"ζ = 0": [0, 0, 0, 109, 110, 110, 111, 113, 113, 142, 142, 144, 163, 163, 169, 179, 179, 181, 181, 205, 226, 252, 288, 288, 296, 296, 304, 333, 333, 356, 356, 376, 376, 397, 401, 405, 488, 488, 508, 508, 579, 579, 649, 698, 729], "ζ = 1/4*": [35, 35, 72, 94, 94, 109, 119, 122, 122, 142, 146, 146, 155, 159, 159, 161, 161, 190, 190, 203, 217, 258, 290, 290, 302, 305, 305, 332, 332, 350, 350, 378, 378, 384, 406, 417, 465, 465, 525, 525, 580, 580, 656, 696, 730], "ζ = 1/2": [61, 61, 74, 74, 105, 118, 125, 125, 125, 145, 146, 146, 151, 151, 156, 156, 156, 163, 195, 195, 227, 261, 294, 294, 300, 313, 313, 336, 336, 341, 341, 377, 380, 380, 415, 419, 451, 451, 533, 533, 580, 580, 663, 693, 732]}}, "density_of_states": {"bin_width_cm-1": 40, "percent_of_modes": [0, 2, 17, 8, 12, 6, 7, 4, 12, 5, 6, 3, 3, 3, 4, 0, 2, 4, 1]}, "mean_frequency_cm-1": 298, "mean_frequency_by_element_cm-1": {"Ba": 114, "Zn": 156, "Ru": 258, "O": 384}, "debye_temperature_of_the_mean_frequency_K": 571, "widest_gap_cm-1": 51, "branch_groups": [{"branches": 36, "range_cm-1": [0, 423], "kinetic_energy_percent": {"O": 52, "Ba": 25, "Ru": 15}}, {"branches": 6, "range_cm-1": [442, 598], "kinetic_energy_percent": {"O": 92}}, {"branches": 3, "range_cm-1": [649, 732], "kinetic_energy_percent": {"O": 95}}], "zero_point_energy_meV_per_atom": 55.3, "vibrational_free_energy_meV_per_atom": {"50 K": 55, "100 K": 53, "200 K": 42, "298 K": 22, "600 K": -77, "1000 K": -265}, "vibrational_entropy_J_per_K_mol_atoms": {"50 K": 1.5, "100 K": 6.1, "200 K": 15.5, "298 K": 23.1, "600 K": 38.7, "1000 K": 51.0}, "isochoric_heat_capacity_J_per_K_mol_atoms": {"50 K": 3.8, "100 K": 9.8, "200 K": 17.2, "298 K": 20.5, "600 K": 23.6, "1000 K": 24.4}, "isochoric_specific_heat_at_298_K_J_per_g_K": 0.373, "mean_on_site_force_constant_N_per_m": {"Ba": 117, "Zn": 102, "Ru": 505, "O": 162}, "rms_displacement_along_one_axis_at_298_K_Å": {"Ba": 0.073, "Zn": 0.078, "Ru": 0.053, "O": 0.082}, "rms_displacement_along_one_axis_at_0_K_Å": {"Ba": 0.034, "Zn": 0.042, "Ru": 0.029, "O": 0.058}, "rms_displacement_by_axis_at_298_K_Å": {"Ba": {"c": 0.073, "perpendicular to c": 0.073}, "Zn": {"c": 0.077, "perpendicular to c": 0.079}, "Ru": {"c": 0.052, "perpendicular to c": 0.054}, "O": {"c": 0.082, "perpendicular to c": 0.083}}}, "measured": ["Measured on Ba3ZnRu2O9 (P63/mmc): Debye temperature 390 K (polycrystal, calorimetric, heat capacity)."], "structure": {"cell": {"a": 5.697, "c": 6.983}, "sites": [["Ba", "1a", 0, 0, 0], ["Ba", "2d", "1/3", "2/3", 0.3358], ["Zn", "1b", 0, 0, 0.5], ["Ru", "2d", "1/3", "2/3", 0.8307], ["O", "3e", 0.5, 0, 0], ["O", "6i", 0.1733, 0.8267, 0.6762]], "relaxed_in": "r²SCAN", "starting_structure": "a calculated one from the Alexandria database"}, "ground_state": {"method": "r²SCAN", "program": "dft", "energy_above_hull_meV_per_atom": 10, "magnetic_order": "antiferromagnetic"}, "notes_on_the_results": {"notes": ["The optical frequencies at Γ are without the shift of the longitudinal modes, which takes none above the highest.", "The zone's boundary is listed only where a wave doubles the cell. The softest mode there has 55% of its kinetic energy on Ba, 28% on Ru and 18% on O, and moves the atoms mostly perpendicular to c. Ba moves furthest.", "The forces are those of its calculated antiferromagnetic order at 0 K.", "The remaining notes are on the crystal's structure and ground state.", "The crystal lies 10 meV per atom above another structure of this formula, one from the Materials Project in space group P6_3/mmc.", "Without a U, the gap in r²SCAN of a compound with moments on an open d shell can be several times too narrow.", "The ground state leaves out spin–orbit coupling, which is strong on Ru, and can change or remove the moments, and with them the order and any gap."]}, "run_times": {"this_property": ["r²SCAN single point (15 atoms, 144 k-points, spin-polarised): 51 s on 4 vCPUs (Intel Xeon).", "r²SCAN single point, 52 runs (spin-polarised): from 22 s (15 atoms, 144 k-points) to 2.5 min (30 atoms, 72 k-points) on 16 vCPUs (Intel Xeon), summing to 55 min.", "PBEsol+U single point, 2 runs (15 atoms, spin-polarised): 28 s (4×4×4 k-mesh) and 53 s (243 k-points) on 4 vCPUs (Intel Xeon).", "PBEsol+U relaxation (15 atoms, 4×4×4 k-mesh, spin-polarised, 5 steps): 46 s on 4 vCPUs (Intel Xeon).", "PBEsol+U single point with band energies (15 atoms, 243 k-points, bands at 40 k-points, spin-polarised): 21 s on 16 vCPUs (Intel Xeon).", "PBEsol+U single point with band energies (15 atoms, 243 k-points, bands at 12 k-points, spin-polarised): 71 s on 4 vCPUs (Intel Xeon).", "PBEsol+U DFPT permittivity and Born charges with their ground state (15 atoms, 144 k-points, further k-points of its own for the field's response, spin-polarised): 54 s on 16 vCPUs (Intel Xeon).", "phonopy, phonon spectrum and thermal properties from given force constants (15 atoms): 3 s on 4 vCPUs (AMD EPYC).", "phonopy, phonon density of states from given force constants (15 atoms): 2 s on 4 vCPUs (AMD EPYC).", "phonopy, phonon dispersion from given force constants (15 atoms): 2 s on 4 vCPUs (AMD EPYC).", "Together these used 15 vCPU-hours."]}}